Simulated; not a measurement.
{"step": "Al(CH3CH(CH2)CH3)2(Cp)* → Al(CH3CH(CH2)CH3)2* + (Cp)*", "abbreviations": {"CH3CH(CH2)CH3": "isobutyl, C4H9", "Cp": "cyclopentadienyl, C5H5"}, "face": "NiAl(100)", "about": "Part of a network of reactions for the thermal atomic layer deposition of NiAl on itself. The slab was cut from the crystal at rev-vdW-DF2's lattice (a = 2.881 Å), and is 8.6 Å thick, with its lowest 57% of atoms held and Al outermost. In rev-vdW-DF2 its surface energy is 26% above that of the lowest face that was tried, (110), at chemical potentials midway between those of the film's equilibria with its two neighbouring solids. In rev-vdW-DF2's tests of this slab with Cl, CO and an adatom, a finer k-mesh than the energies' moved an energy of adsorption by up to 0.02 eV (1.4%), a wider cell (where the site was the same) by 0.007 eV (0.4%), and more held layers by 0.03 eV (1.9%), where the percentages are of those energies' mean size.", "method": "Plane-wave PAW DFT in our DFT code. rev-vdW-DF2 made the structures and vibrations, from starts that learned potentials proposed, and r²SCAN+rVV10, optB88-vdW and RPBE are single points on those structures. optB88-vdW is close kin to rev-vdW-DF2, so their agreement shows little, and RPBE has no dispersion, so it binds large fragments too weakly. A star marks what is adsorbed. Each fragment is alone in its cell on a clean face, where a film that grows is crowded and rough. Energies are electronic, with no zero-point energy unless they say so. The slab is Al72Ni54, with its lowest 72 atoms held, in a cell of 1.49 nm² by 30 Å, with a dipole correction. Its k-mesh is 2×2 shifted for structures and 3×3 shifted for energies, which are extrapolated from a Gaussian smearing of 0.2 eV. Each energy had a search for lower electronic states. rev-vdW-DF2's also tested for a magnet, and the other methods have spin only where it found one. Wavenumbers are with the slab held still, so by the reduced mass the stretch of a bond to one of its atoms is too low, by up to about half where that atom is much the lighter. Reactants and products are each at their lowest found, and apart, from runs that aren't among those timed here. Free molecules and solids were relaxed in rev-vdW-DF2 too, in cells and meshes of their own, and each method has one cutoff for them and the slab. Atoms count as bonded within 1.22 times the sum of their covalent radii plus 0.1 Å, and hollows of different stacking aren't told apart.", "search": "The learned potential PET-MAD began 32 scans, and refined the lowest, which it also tried at 24 other places. Another learned potential climbed from 32 copies of the lowest tops. A second search began from a low pose of Al(CH3CH(CH2)CH3)2(Cp)* that DFT had relaxed. DFT tried 2 of the lowest paths, and a lower one may exist. Moves between sites and conformers are taken to be faster than the step. One calculator jumped between all these structures, which is the likely cause of any warning on its trajectory's energy.", "known_errors": ["Against 15 barriers of small molecules on Ru, Rh, Ir and NiAl, derived from measurements (three are those of functionals that match molecular beams, one of them RPBE), the mean absolute error was 0.41 eV (46% of the mean size) in rev-vdW-DF2, 0.50 (55%) in r²SCAN+rVV10, 0.35 (39%) in optB88-vdW and 0.16 (18%) in RPBE. On average rev-vdW-DF2 put the 7 from the gas 0.56 eV (77%) too low, the 5 splittings on the surface 0.29 eV (31%) too low and the 3 recombinations 0.28 eV (22%) too high. In rev-vdW-DF2, 29 differences between them of over 0.2 eV (0.87 on average) were 58% off, and 86% had the right sign. So rev-vdW-DF2 missed our pass mark (0.2 eV and 25%, with differences under 50% off and 85% right in sign). RPBE met it. Trends between faces are barely tested. No measured case had a halogen, a precursor or a large ligand, or was on Mo or a silicide.", "In all 26 whole reactions that were checked against tabulated enthalpies (of metal halides, carbonyls and RuO₄), all four methods put the way from the gaseous precursor to the film too far uphill, by a mean 1.6 to 1.9 eV a molecule (47% to 57% of the mean size). Their spread doesn't show this error, and how it's shared among the steps is unknown.", "A random 162 steps were searched again on PET-MAD alone, about three times as hard and from another seed. In rev-vdW-DF2 its top was over 0.1 eV lower (about 14% of a typical barrier) in 24, and that much higher in 11. Only 10 of the lower ones were converged saddles that lead to the products, and those were at most 0.5 eV lower.", "As a test of the program alone, VASP made r²SCAN+rVV10 single points on the same structures for 1099 steps of smaller fragments without spin. Its barriers differed from our DFT code's by a mean 0.004 eV (0.6% of their mean size), and by at most 0.03."], "outcome": "The top is a saddle that was converged on DFT's forces, with a negative curvature along its mode. DFT relaxations from its two sides gave the structures before and after it. Those could stop at 0.05 eV/Å, so either may be a shelf and no true minimum.", "top_above_the_reactants_eV": {"r²SCAN+rVV10": 1.36, "optB88-vdW": 1.33, "RPBE": 1.06}, "top_above_the_free_molecule_eV": {"r²SCAN+rVV10": -1.68, "optB88-vdW": -1.75, "RPBE": 0.23, "signs": "differ, but only by RPBE's"}, "reaction_energy_eV": {"rev-vdW-DF2": -0.66, "r²SCAN+rVV10": -0.77, "optB88-vdW": -0.59, "RPBE": -0.9, "range": "0.31 eV, 42% of their mean size (0.18 eV without RPBE)", "signs": "agree"}, "rates": {"about": "By transition-state theory, at kT/h over the highest in free energy of the top and the two sides, with no tunnelling, diffusion or count of equivalent paths. Where two fragments meet, a constant is per site, and is to be multiplied by both coverages. The adsorbate's atoms vibrate harmonically on a rigid slab, with imaginary modes and those under 50 cm⁻¹ raised to that, which understates the entropy of what is loosely bound.", "°C": [200, 300, 400], "forward": {"rev-vdW-DF2_zero_point_change_to_the_top_eV": -0.08, "rev-vdW-DF2_prefactor_over_the_top_at_300_°C_per_s": "7.2e+12", "log10_rate_constant_per_s": {"rev-vdW-DF2": [-0.3, 2.1, 3.7], "r²SCAN+rVV10": [-0.8, 1.6, 3.3], "optB88-vdW": [-0.5, 1.9, 3.5], "RPBE": [2.4, 4.2, 5.6], "range": [3.2, 2.6, 2.3], "range_without_RPBE": [0.5, 0.5, 0.4]}}, "backward": {"rev-vdW-DF2_zero_point_change_to_the_top_eV": -0.09, "rev-vdW-DF2_prefactor_over_the_top_at_300_°C_per_s": "2.0e+12", "log10_rate_constant_per_s": {"rev-vdW-DF2": [-7.7, -4.2, -1.8], "r²SCAN+rVV10": [-9.3, -5.6, -2.9], "optB88-vdW": [-7.2, -3.8, -1.4], "RPBE": [-7.6, -4.1, -1.7], "range": [2.1, 1.8, 1.5], "range_without_RPBE": [2.1, 1.8, 1.5]}}, "from_the_gas": {"about": "Of an ideal gas that is trapped at every collision, and then either leaves or takes this step, on 15 sites a nm².", "collisions_per_site_and_s_at_10_Pa": [5600.0, 5100.0, 4700.0], "log10_chance_per_collision": {"rev-vdW-DF2": [0.0, 0.0, 0.0], "r²SCAN+rVV10": [0.0, 0.0, 0.0], "optB88-vdW": [0.0, 0.0, 0.0], "RPBE": [-8.8, -8.5, -8.3], "range": [8.8, 8.5, 8.3], "range_without_RPBE": [0.0, 0.0, 0.0]}}}, "in_rev-vdW-DF2": {"apart": {"Al(CH3CH(CH2)CH3)2(Cp)*": "Al to 2 Al; C to 1 Al (×5)", "Al(CH3CH(CH2)CH3)2*": "Al to 4 Al; C to 1 Al", "(Cp)*": "C to 1 Al (×5)"}, "along_the_path": {"before": {"eV_against_the_top_on_the_structures_mesh": -0.38, "parting_Al1–C34_Å": 2.0, "bonded": "C to 1 Al (×4)"}, "top": {"eV_against_the_top_on_the_structures_mesh": 0.0, "parting_Al1–C34_Å": 2.05, "bonded": "C to 1 Al (×4)"}, "after": {"eV_against_the_top_on_the_structures_mesh": -1.57, "parting_Al1–C34_Å": 4.6, "bonded": "Al to 2 Al; C to 1 Al (×5)"}}, "at_the_top": {"bonds_to_the_slab_Å": {"C28–Al(s)": [2.06], "C30–Al(s)": [2.06], "C32–Al(s)": [2.06], "C36–Al(s)": [2.15]}, "own_bonds_Å": {"Al1–C2": 2.0, "C2–C5": 1.54, "C5–C7": 1.53, "C5–C11": 1.53, "Al1–C15": 1.99, "C15–C18": 1.54, "C18–C20": 1.53, "C18–C24": 1.53, "C28–C30": 1.56, "C30–C32": 1.56, "Al1–C34": 2.05, "C32–C34": 1.49, "Al1–H35": 1.8, "C34–H35": 1.27, "C28–C36": 1.51, "C34–C36": 1.46}, "bader_charge_e": -2.33, "bader_charges_e": {"Al1": 2.13, "C2": -0.67, "C5": 0.09, "C7": 0.02, "C11": 0.02, "C15": -0.68, "C18": 0.08, "C20": 0.02, "C24": 0.02, "C28": -0.57, "C30": -0.59, "C32": -0.55, "C34": -0.53, "C36": -0.47}, "work_function_eV": {"clean": 4.24, "with_it": 3.98}, "largest_move_of_a_slab_atom_Å": 0.16, "wavenumbers_cm-1": "55i 30 37 44 54 62 69 73 99 113 133 151 176 188 204 236 246 259 262 285 302 340 353 365 373 378 410 415 469 526 546 549 617 648 658 680 692 747 769 785 798 804 861 893 896 899 932 936 938 941 944 946 977 989 993 1000 1007 1054 1111 1142 1146 1147 1153 1159 1161 1182 1186 1203 1212 1261 1277 1286 1289 1315 1343 1350 1362 1365 1379 1386 1414 1425 1429 1434 1439 1445 1447 1449 1456 2747 2867 2871 2895 2910 2911 2913 2914 2919 2921 2931 2933 2969 2975 2978 2980 2981 2983 2991 2996 3003 3030"}}, "notes": ["Whatever has over nine atoms other than H is in a wider cell than the rest. Each energy is taken against its own cell's clean slab.", "No barrier was sought between the gas and its adsorbed state."], "doubts": ["Some of these results are doubtful; see the notes after them."], "notes_on_the_results": {"doubts": ["Al(CH3CH(CH2)CH3)2(Cp)* is 0.34 eV higher in rev-vdW-DF2 in the lowest pose found with no bond past the usual limit.", "Al(CH3CH(CH2)CH3)2(Cp)* has a ring that lies on the slab, and holds its Al by only one carbon, so it's well on the way to splitting."]}, "run_times": ["a search for a fragment's poses with the learned potential PET-MAD (163 atoms): 2,250 s on 16 vCPUs (Intel Xeon).", "a search for a step's saddles with the learned potential PET-MAD, 2 runs (163 atoms): 2,133 to 5,122 s each on 16 vCPUs (AMD EPYC, Intel Xeon).", "rev-vdW-DF2 search for a saddle and its ends in our DFT code, with the learned potential PET-MAD choosing the steps, 2 runs (163 atoms): 4,082 to 6,342 s each on 16 vCPUs (Intel Xeon).", "rev-vdW-DF2 relaxation of a slab in our DFT code (126 atoms): 69 s on 16 vCPUs (Intel Xeon).", "rev-vdW-DF2 single point on a slab in our DFT code, with a search for lower electronic states, 3 runs (126 to 163 atoms): 56 to 1,337 s each on 16 vCPUs (Intel Xeon).", "r²SCAN+rVV10 single point on a slab in our DFT code, with a search for lower electronic states, 2 runs (126 to 163 atoms): 351 to 663 s each on 16 vCPUs (AMD EPYC, Intel Xeon).", "optB88-vdW single point on a slab in our DFT code, with a search for lower electronic states, 2 runs (126 to 163 atoms): 145 to 435 s each on 16 vCPUs (AMD EPYC, Intel Xeon).", "RPBE single point on a slab in our DFT code, with a search for lower electronic states, 2 runs (126 to 163 atoms): 76 to 94 s each on 16 vCPUs (AMD EPYC).", "searches for saddles and their ends with a learned potential, and not DFT (163 atoms): 39 s on one shared H100.", "rev-vdW-DF2 force constants of an adsorbate by finite differences in our DFT code, 7 runs (163 atoms): 624 to 3,153 s each on 16 vCPUs (AMD EPYC, Intel Xeon)."]}